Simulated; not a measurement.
{"formula": "MnPd2Te3", "space_group": "P2_1/m", "property": "orbital make-up of the electronic states", "method": {"name": "r²SCAN+rVV10, with Löwdin's projections of the states", "program": "our DFT code", "known_error": "In our tests on 61 crystals, our DFT code and VASP agreed within 0.05 eV on a centre and 1 point on a share nine times in ten, but another choice of orbitals often changes a share by 10 to 60% of itself, and typically moves a centre by 0.1 eV, or by 0.3 for an early metal's d and 0.7 for a metal's p."}, "notes": ["Our DFT code projects the states on free atoms' orbitals, made orthogonal by Löwdin's method, and our own script averages over energy, so counts and shares are approximate.", "A shell's centre is the mean energy of the middle 80% of its filled states, over all its element's atoms, and its marks are the means around their 10% and 90% points. Its count includes its share of the bonds, so a formally empty shell has one too.", "Energies are from the Fermi level, and states are counted down to −12 eV, or −17 for Te 5s and Te 5p. A shell may have gaps between its marks, so its centre is a mean and needn't be a level. Weight in a distant band can pull a mark far out, and the centre too.", "Densities of states are of both spins, and are converged to about 5%, except beside narrow peaks and in dips. Those at the Fermi level are averaged over about 0.1 eV, so beside a steep edge they take in its tail.", "The rest of the states lies in shells that aren't named, such as most elements' outer s, or in no orbital, as between the atoms. Most metals' empty p shells aren't projected on, so their neighbours' counts and shares take in part of that weight.", "These states are calculated without spin–orbit coupling, which would split Te 5p.", "The remaining notes are on the crystal's structure and ground state.", "r²SCAN+rVV10 can give a metal moments that are too large, or that the real one lacks, and can choose the wrong order."], "structure": {"cell": {"a": 7.32, "b": 3.972, "c": 9.875, "beta": 100.65}, "sites": [["Mn", "2e", 0.197, 0.25, 0.2088], ["Pd", "2e", 0.0605, 0.25, 0.9227], ["Pd", "2e", 0.6076, 0.25, 0.5984], ["Te", "2e", 0.5841, 0.25, 0.3239], ["Te", "2e", 0.7065, 0.25, 0.9967], ["Te", "2e", 0.9735, 0.25, 0.6529]], "relaxed_in": "r²SCAN+rVV10", "starting_structure": "a calculated one from the Alexandria database"}, "values": {"filled_shells": {"Mn 3d": {"electrons_per_atom": 5.5, "centre_eV": -3.26, "lower_mark_eV": -4.7, "upper_mark_eV": -1.4}, "Pd 4d": {"electrons_per_atom": 9.3, "centre_eV": -3.36, "lower_mark_eV": -5.1, "upper_mark_eV": -1.3}, "Te 5s": {"electrons_per_atom": 1.9, "centre_eV": -11.53, "lower_mark_eV": -12.5, "upper_mark_eV": -6.4}, "Te 5p": {"electrons_per_atom": 4.3, "centre_eV": -3.23, "lower_mark_eV": -5.6, "upper_mark_eV": -0.6}}, "states_at_the_fermi_level_per_eV_per_atom": 0.57, "mean_states_per_eV_per_atom_in_ranges_from_the_fermi_level": {"−1.5 to 0 eV": 0.71, "−0.3 to 0 eV": 0.56, "0 to 0.3 eV": 0.63, "0 to 1.5 eV": 0.45}, "shares_at_the_fermi_level_percent": {"Te 5p": 59, "Pd 4d": 24, "Mn 3d": 9, "Te 5s": 1, "the rest": 6}, "states_at_the_fermi_level_per_eV_per_atom_of_its_element": {"Mn 3d": 0.31, "Pd 4d": 0.42, "Te 5s": 0.012, "Te 5p": 0.67}}, "ground_state": {"method": "r²SCAN+rVV10", "program": "our DFT code", "energy_above_hull_meV_per_atom": 133, "magnetic_order": "antiferromagnetic"}, "notes_on_the_results": {"notes": ["Within 1.5 eV of the Fermi level the density of states, per eV and atom and averaged over about 0.1 eV, is highest (0.83) at −0.85 eV. Within 1.5 eV of the Fermi level it is lowest (0.11) at +1.45 eV."]}, "run_times": {"this_property": ["Our DFT code, r²SCAN+rVV10 single point with density of states (24 atoms, 108 k-points, 714-point k-mesh for the density of states, spin-polarised): 21 min on 16 vCPUs (Intel Xeon)."]}}